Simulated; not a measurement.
{"formula": "SrFeGe3", "space_group": "I4mm", "property": "magnetic ordering temperature, exchange couplings and magnons", "method": {"name": "r²SCAN linear response, with a classical Monte Carlo", "program": "The DFT code and UppASD 6.0.2"}, "notes": ["The spins are turned slightly, with all the electrons free to relax, and the energy is mapped on E = −Σ J e·e over pairs of unit vectors, so a positive J favours parallel spins.", "The Curie–Weiss temperature is much rougher than an ordering temperature, and can have the wrong sign where couplings compete.", "A coupling's neighbours are the number of such pairs that an atom of its first site has, on average.", "An element's sites are numbered as they come in the structure.", "The remaining notes are on the crystal's structure and ground state.", "r²SCAN puts the magnetic metals Cr, Fe and Co too low in energy beside many of their compounds, so one that has been made can seem unstable, most of all where that element is among its competing phases.", "r²SCAN can give a metal moments that are too large, or that the real one lacks, and can choose the wrong order."], "caution": "Some of these results are doubtful; see the notes after them.", "structure": {"cell": {"a": 4.454, "c": 10.042}, "sites": [["Sr", "2a", 0, 0, 0], ["Fe", "2a", 0, 0, 0.3461], ["Ge", "2a", 0, 0, 0.5846], ["Ge", "4b", 0, 0.5, 0.2454]], "relaxed_in": "r²SCAN", "starting_structure": "a calculated one from the Alexandria database"}, "values": {"neel_temperature_K": 255, "mean_field_temperature_K": 296, "curie_weiss_temperature_K": -223, "model_keeps_the_order": true, "magnon_bandwidth_meV": 87, "fastest_magnon_speed_km_per_s": 44, "slowest_magnon_speed_km_per_s": 36, "mean_spins_with_what_they_induce_μB": {"Fe": 2.08}, "chief_couplings": [{"pair": "Fe–Fe", "distance_Å": 4.45, "neighbours": 4, "spins": "parallel", "J_meV": -0.18}, {"pair": "Fe–Fe", "distance_Å": 5.93, "neighbours": 8, "spins": "opposed", "J_meV": -6.28}, {"pair": "Fe–Fe", "distance_Å": 6.3, "neighbours": 4, "spins": "parallel", "J_meV": 2.24}, {"pair": "Fe–Fe", "distance_Å": 8.65, "neighbours": 16, "spins": "opposed", "J_meV": -1.22}, {"pair": "Fe–Fe", "distance_Å": 9.96, "neighbours": 8, "spins": "parallel", "J_meV": 0.91}, {"pair": "Fe–Fe", "distance_Å": 10.7, "neighbours": 8, "spins": "opposed", "J_meV": 0.6}, {"pair": "Fe–Fe", "distance_Å": 12.6, "neighbours": 4, "spins": "parallel", "J_meV": -0.49}]}, "ground_state": {"method": "r²SCAN", "program": "dft", "energy_above_hull_meV_per_atom": 142, "magnetic_order": "antiferromagnetic"}, "notes_on_the_results": {"notes": ["With all its spins parallel, the crystal lies 9.8 meV per spin above this order in r²SCAN, which is far less than in the model. So its spins don't follow the model, and none of these values can be relied on.", "In this calculation it is a metal. The moment on Ge1 (0.12 μB) counts as induced, and not as a spin. Induced moments are by Hirshfeld's partitioning.", "All of one atom's couplings add up to: Fe +76.4 meV. In such a sum each counts as positive where it favours this order. The model fades them out between 12 and 24 Å, and each sum is of the faded ones, though the chief couplings are given whole. In the model, parallel spins lie 67 meV per spin above this order, with the structure held.", "In the model this order is stable against every small turn, so no spiral, canting or other order lies lower.", "The magnons are from linear spin-wave theory without anisotropy. The higher magnons would be broadened by the electrons' spin flips.", "The response is on a k-mesh of 432 points, with a smearing of 0.1 eV.", "A metal's distant couplings converge slowly. In our test on 142 metals of up to 16 atoms, by the force theorem, a k-mesh 1.5 times as fine, with the couplings faded out by 36 Å, changed the mean-field temperature by a median 1%. It changed those stiffnesses and magnon speeds that we would give as values by a median 3%, and one in ten by over 14%, and it reversed the order's stability against small turns in 9 of the metals.", "The remaining notes are on the crystal's structure and ground state.", "Against the structure on which the magnetic orders were first compared, the lowest one's relaxation shifts atoms by up to 0.07 Å."]}, "run_times": {"this_property": ["r²SCAN single point (10 atoms, 72 k-points, spin-polarised, light settings): 18 s on 4 vCPUs (AMD EPYC).", "r²SCAN single point with exchange couplings (10 atoms, 432 k-points, spin-polarised): 10 min on 8 vCPUs (Intel Xeon).", "UppASD, classical Heisenberg Monte Carlo temperature scan with the model's ground state and spin waves (2 spins and 564 couplings per cell, supercells of some thousands of spins): 4.4 min on 2 vCPUs (AMD EPYC).", "Together these used 93 vCPU-minutes."]}}